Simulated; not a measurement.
{"material": "amorphous InGaZnO₄", "defect": "Ni in place of Zn", "method": "These results are calculated by density functional theory, in the hybrid HSE06 unless a key names another functional. The film is modelled by 6 periodic cells, with no surface, which were chosen from 8 for a low energy and a wide gap. First the learned potential PET-MAD-S 1.6 quenched them from the melt at about 60 K/ps, with springs to keep hot anions from pairing. r²SCAN then aged each by keeping whichever of over 100 local disturbances lowered it, and r²SCAN+rVV10 relaxed it to zero stress. Plain r²SCAN then relaxed its atoms once more. Each site is a random Zn atom of a cell. The film only relaxes about the defect, and isn't melted or annealed with it, so an impurity that was there during growth may be bonded otherwise. Our plane-wave PAW DFT code relaxed each charge at fixed volume and spin, first in r²SCAN (500 eV) from distorted starts and from the neighbouring charges' structures, and then in HSE06 (450 eV) from the best of those, and at some sites also from the bond that two holes make in the cell with nothing added, at the k-point (¼, ¼, ¼), with Γ too for the band edges. Spin–orbit coupling and zero-point motion are left out. Charged cells have Kumagai and Oba's correction, and vertical levels that of Gake et al., both in our own code, with the film's dielectric constants from perturbation theory in r²SCAN, at Γ in one to three of its cells. A carrier that is trapped away from the defect gets a point charge of its own, even in a neutral cell. Where such a neutral has one pair and no spin, the defect's point charge is shifted by the dipole of the ions' moves. With a distant carrier the correction is rough, and can be off by more than the error stated below.", "known_error": "In our tests, mostly on vacancies, H and main-group guests in oxides and nitrides, a site's thermodynamic level in HSE06 moved by 0.05 eV in VASP at the same structures (root mean square), by 0.2 in a cell four times as large, and by 0.2 with 60% more starts, which moved a mean of six sites by 0.1. Most hardly moved, and a few by 1 eV or more. Those starts moved HSE06's vertical levels by 0.4 eV, and formation energies in both HSE06 and r²SCAN by 0.2, apart from two sites in Si₃N₄. Where we compared them, HSE06's gaps of such cells lay from about 1.5 eV under measured ones (SiO₂ and AlN) to about 1 over (Nb₂O₅), so whether a level near an edge is in a real film's gap isn't settled.", "check_against_measurements": "In HSE06, eleven vertical levels in amorphous oxides were 0.9 eV from measured absorption, photoemission and detrapping energies (root mean square), which misses our bar of 0.6, though an absorption also has the attraction that these leave out. The error in a change was 1.2 eV, against 2.1 for predicting none. HSE06's thermodynamic levels in two silicate glasses failed against redox potentials in melts: under 80% of pairs were in order, and changes were worse than predicting none. A melt compensates each charge and these cells don't, and the errors follow the defect's charge, by about 1 eV for each unit.", "definitions": "A level is the Fermi level at which two relaxed charges are equal in energy, whatever barrier lies between them. A vertical level keeps the atoms of its first charge, and has no attraction between electron and hole. Each method's edges are its own highest filled and lowest empty levels of the same cell with nothing added. They can be tail states, and they and the film's own traps can lie on the miscoordinated atoms that a fast quench leaves. U is the level at which a charge gains an electron less that at which it loses one. It is given only at sites where every carrier is on or beside the defect, and the spin on the Ni changes in both steps with no bond between anions made or broken, so its mean needn't be the difference of the mean levels. A carrier counts as spread if under about half of it lies in a sphere of 15 atoms' volume. So small a cell can't hold a shallow, hydrogen-like state. A state with no unpaired electron is spin-restricted. Each method has its own state of each charge, which is the lowest that it found before any correction, except that one with a spread carrier has to be 0.7 eV lower to count, and one with a carrier trapped elsewhere 0.5 eV. Charges that weren't tried can be lower, as the film itself can trap further carriers. A bond is any contact within 0.45 Å of the covalent radii's sum that no third atom bridges at over 80°. But two cations, or two anions, that have two N or O neighbours in common count as bonded only if they share a filled orbital near the gap. Formation energies have the Fermi level at the method's own valence edge, and exchange atoms with fcc Ni and hcp Zn. They leave out what the glass itself gained, where undoing the defect shows a gain. If the Ni held all the change, its formal valence would be the charge plus 2. An atom's spin or share is that in its Voronoi cell. Where a state lists contacts between the film's cations, two that have an N or O neighbour in common appear only if they share a filled orbital near the gap. A real bond can be missing from that list.", "charges_tried": ["+2", "+1", "0", "−1"], "site": "6 of 6", "place_angstrom": [7.19, 2.69, 8.01], "bonds_of_the_Zn_that_was_there_in_r2scan": "O at 1.90, O at 1.93, O at 2.01 Å", "the_host_cells_atoms_by_number_of_bonds_in_r2scan": {"Ga": {"4": 10, "5": 4, "6": 1}, "In": {"5": 8, "6": 7}, "O": {"3": 29, "4": 31}, "Zn": {"3": 1, "4": 10, "5": 4}}, "structure_before_relaxing_made_from_the_r2scan_host": {"lattice_angstrom": [[10.852, 0.009, 0.116], [0.005, 11.096, 0.023], [0.115, 0.02, 10.898]], "positions_angstrom": {"Ga1": [1.98, 8.16, 0.97], "Ga2": [5.51, 4.21, 3.62], "Ga3": [10.78, 1.68, 2.45], "Ga4": [3.16, 4.22, 8.77], "Ga5": [2.85, 0.72, 4.8], "Ga6": [7.01, 8.14, 6.9], "Ga7": [9.15, 3.21, 10.74], "Ga8": [-0.01, 5.17, 2.72], "Ga9": [3.76, 7.09, 9.47], "Ga10": [5.55, 5.18, 7.57], "Ga11": [4.86, 7.73, 2.02], "Ga12": [4.9, 6.99, 5.09], "Ga13": [1.64, 10.48, 9.37], "Ga14": [3.97, 1.52, 7.95], "Ga15": [0.06, 2.41, 5.04], "In16": [0.74, 5.44, 10.12], "In17": [9.33, 0.13, 10.84], "In18": [3.83, 9.48, 6.91], "In19": [6.89, 8.58, 10.39], "In20": [1.81, 6.89, 6.87], "In21": [9.7, 8.4, 8.48], "In22": [9.42, 7.43, 0.89], "In23": [0.25, 2.29, 8.01], "In24": [10.63, 9.72, 3.07], "In25": [7.03, 9.74, 2.78], "In26": [8.84, 0.07, 5.67], "In27": [7.78, 1.88, 2.81], "In28": [2.65, 11.22, 1.82], "In29": [6.36, 1.34, 10.68], "In30": [6.59, 5.05, 0.94], "O31": [7.24, 0.03, 4.24], "O32": [2.4, 2.44, 8.46], "O33": [6.36, 2.83, 1.26], "O34": [9.89, 6.07, 4.13], "O35": [5.69, 9.21, 1.35], "O36": [6.45, 10.56, 9.72], "O37": [4.61, 5.48, 9.2], "O38": [4.25, 0.77, 0.54], "O39": [7.52, 0.29, 1.38], "O40": [4.84, 8.38, 10.06], "O41": [3.23, 7.75, 5.34], "O42": [2.32, 6.85, 10.66], "O43": [8.4, 1.73, 9.76], "O44": [2.53, 4.11, 10.57], "O45": [-0.14, 0.96, 6.41], "O46": [4.26, 1.05, 6.19], "O47": [8.71, 8.5, 2.8], "O48": [10.74, 3.49, 9.83], "O49": [7.59, 7.55, 8.59], "O50": [2.96, 8.03, 8.11], "O51": [9.97, 6.67, 9.68], "O52": [7.92, 4.44, 10.33], "O53": [2.38, 10.36, 5.8], "O54": [7.41, 1.24, 6.77], "O55": [4.79, 6.08, 1.21], "O56": [9.07, 9.21, 10.45], "O57": [1.63, 5.49, 5.31], "O58": [1.62, 2.02, 1.53], "O59": [10.26, 9.62, 5.09], "O60": [10.41, 0.04, 1.59], "O61": [4.02, 0.57, 3.37], "O62": [1.85, 5.41, 2.53], "O63": [0.33, 8.14, 1.71], "O64": [2.05, 2.44, 4.96], "O65": [2.31, 9.88, 11.06], "O66": [9.35, 2.55, 1.52], "O67": [4.03, 3.65, 2.54], "O68": [5.84, 9.59, 6.77], "O69": [3.09, 8.12, 2.42], "O70": [3.36, 10.88, 8.65], "O71": [6.24, 2.58, 4.07], "O72": [5.53, 6.85, 6.8], "O73": [7.85, 7.39, 5.49], "O74": [10.42, 3.55, 6.54], "O75": [10.58, 7.14, 6.85], "O76": [5.79, 7.75, 3.66], "O77": [4.19, 3.95, 7.16], "O78": [1.3, 11.23, 3.43], "O79": [8.48, 9.68, 7.24], "O80": [10.24, 5.44, 1.14], "O81": [9.61, 1.44, 4.08], "O82": [7.25, 4.56, 7.67], "O83": [7.41, 6.98, 0.69], "O84": [0.5, 0.83, 9.68], "O85": [4.46, 5.23, 4.71], "O86": [0.61, 9.52, 8.22], "O87": [7.01, 5.08, 3.0], "O88": [1.76, 5.32, 8.25], "O89": [5.48, 2.07, 8.86], "O90": [0.21, 3.41, 3.37], "Zn91": [6.93, 10.81, 7.91], "Zn92": [4.45, 10.25, 10.31], "Zn93": [3.23, 5.01, 1.14], "Zn94": [7.74, 6.73, 3.68], "Zn95": [10.51, 5.32, 5.87], "Zn96": [1.59, 2.38, 10.54], "Zn97": [9.67, 7.8, 5.23], "Zn98": [2.2, 3.36, 3.05], "Zn99": [2.99, 4.13, 5.66], "Zn100": [5.96, 1.13, 5.34], "Zn101": [0.63, 10.22, 6.4], "Zn102": [4.82, 1.91, 2.2], "Zn103": [8.26, 5.74, 8.96], "Zn104": [2.43, 6.71, 3.83], "Ni105": [7.19, 2.69, 8.01]}}, "gap_in_hse06_ev": 2.77, "gap_in_r2scan_ev": 1.54, "levels": [{"charges": "+2/+1", "above_valence_edge_in_hse06_ev": 1.59, "below_conduction_edge_in_hse06_ev": 1.18, "above_valence_edge_in_r2scan_ev": -0.14, "notes_on_hse06": ["Here a carrier lies mainly on the film's atoms beyond the defect's first neighbours at charge +2, in a trap that the film has anyway or that the defect made."]}, {"charges": "+1/0", "above_valence_edge_in_hse06_ev": 0.99, "below_conduction_edge_in_hse06_ev": 1.78, "above_valence_edge_in_r2scan_ev": 0.5}, {"charges": "0/−1", "above_valence_edge_in_hse06_ev": null, "below_conduction_edge_in_hse06_ev": null, "notes_on_hse06": ["Here there is no value, as a carrier is spread over the cell at charge −1."]}, {"charges": "+2/0", "above_valence_edge_in_hse06_ev": 1.29, "below_conduction_edge_in_hse06_ev": 1.48, "above_valence_edge_in_r2scan_ev": 0.18, "notes_on_hse06": ["Here a carrier lies mainly on the film's atoms beyond the defect's first neighbours at charge +2, in a trap that the film has anyway or that the defect made."]}], "vertical_levels": [{"from_charge": "+1", "to_charge": "0", "above_valence_edge_in_hse06_ev": 2.29, "below_conduction_edge_in_hse06_ev": 0.48}, {"from_charge": "0", "to_charge": "+1", "above_valence_edge_in_hse06_ev": -0.17, "below_conduction_edge_in_hse06_ev": 2.94, "notes_on_hse06": ["Here it lies within the valence band."]}], "states_in_hse06": [{"charge": "+2", "unpaired_electrons": 2, "carriers": "some trapped elsewhere in the film", "lowest_of_the_charges_tried_at_fermi_levels": "below 1.29 eV", "formation_energy_in_r2scan_ev": 1.15, "correction_included_in_hse06_ev": 0.52, "bonds_of_the_added_Ni": "O at 1.91, O at 1.94, O at 2.04, O at 2.08 Å", "new_bonds_between_anions": ["O33–O67 at 1.45 Å"], "atoms_with_most_spin": [{"atom": "Ni105", "spin": 1.79}], "trapped_pairs": [{"what": "two holes, in a new bond", "mainly_on": [{"atom": "O33", "from_the_added_atom_angstrom": 4.5, "bonds": "O at 1.45, In at 2.16, In at 2.22 Å"}, {"atom": "O67", "from_the_added_atom_angstrom": 5.8, "bonds": "O at 1.45, Ga at 1.93, Zn at 2.20 Å"}]}], "other_minima": [{"uncorrected_energy_over_this_in_hse06_ev": 0.98, "unpaired_electrons": 4}, {"uncorrected_energy_over_this_in_hse06_ev": 0.98, "unpaired_electrons": 2}, {"uncorrected_energy_over_this_in_hse06_ev": 2.2, "unpaired_electrons": 0, "carriers": "on or beside the defect"}], "unpaired_electrons_tried_in_either_method": [0, 2, 4], "starts": {"HSE06": 6, "r²SCAN": 24}, "largest_force_ev_per_angstrom": 0.047, "relaxed_positions_of_atoms_that_moved_over_0.15_angstrom": {"Ga1": [1.91, 8.3, 0.89], "Ga2": [5.66, 3.98, 3.65], "Ga5": [3.13, 0.8, 4.84], "Ga11": [4.74, 7.94, 2.07], "Ga12": [4.8, 6.71, 5.1], "In17": [8.5, 0.08, 10.95], "In24": [10.39, 9.75, 2.93], "In25": [7.07, 9.04, 3.66], "In26": [8.99, 0.05, 5.79], "In27": [7.96, 1.66, 3.01], "In28": [2.53, 11.35, 1.68], "In29": [5.88, 1.94, 10.74], "In30": [6.4, 5.29, 0.98], "O31": [7.32, -0.13, 4.32], "O33": [4.99, 3.58, 0.97], "O34": [9.96, 5.94, 4.2], "O35": [5.95, 9.32, 1.81], "O36": [6.57, 10.6, 9.86], "O38": [4.22, 0.62, 0.47], "O39": [6.86, 1.03, 1.37], "O40": [4.78, 8.46, 10.4], "O43": [8.22, 1.82, 9.84], "O45": [0.03, 0.93, 6.41], "O46": [4.41, 1.15, 6.16], "O47": [8.78, 8.21, 2.85], "O50": [3.12, 8.03, 8.1], "O52": [7.71, 4.36, 10.54], "O53": [2.5, 10.39, 5.63], "O54": [7.55, 1.14, 6.93], "O55": [4.65, 6.3, 1.29], "O58": [1.54, 2.1, 1.41], "O60": [9.45, 0.16, 1.83], "O61": [3.9, 0.42, 3.24], "O62": [1.94, 5.28, 2.56], "O63": [0.25, 8.3, 1.55], "O64": [2.2, 2.43, 4.79], "O66": [9.29, 2.7, 1.65], "O67": [4.45, 3.31, 2.3], "O69": [2.94, 8.24, 2.41], "O70": [3.37, 10.92, 8.5], "O71": [6.54, 2.53, 4.23], "O72": [5.67, 6.69, 6.69], "O73": [7.8, 7.66, 5.26], "O76": [5.56, 7.61, 3.73], "O78": [0.95, 11.26, 3.0], "O81": [9.63, 1.44, 4.26], "O82": [7.27, 4.53, 7.84], "O85": [4.44, 4.98, 4.55], "Zn91": [7.0, 10.71, 8.01], "Zn92": [4.46, 10.33, 10.07], "Zn93": [3.09, 5.31, 0.95], "Zn94": [8.08, 6.3, 3.76], "Zn95": [10.62, 5.28, 5.99], "Zn98": [2.32, 3.29, 2.84], "Zn100": [6.2, 1.15, 5.5], "Zn101": [0.76, 10.19, 6.28], "Zn102": [5.36, 0.04, 2.1], "Zn103": [8.19, 5.7, 9.15], "Ni105": [7.34, 2.64, 8.14]}}, {"charge": "+1", "unpaired_electrons": 3, "carriers": "on or beside the defect", "formation_energy_in_r2scan_ev": 1.01, "correction_included_in_hse06_ev": 0.16, "bonds_of_the_added_Ni": "O at 1.75, O at 1.85, O at 1.89, O at 2.09 Å", "atoms_with_most_spin": [{"atom": "Ni105", "spin": 2.09}, {"atom": "O82", "spin": 0.39, "from_the_added_atom_angstrom": 1.8, "bonds": "Ni at 1.75, Ga at 1.82 Å"}, {"atom": "O54", "spin": 0.19, "from_the_added_atom_angstrom": 1.9, "bonds": "Ni at 1.85, Zn at 1.99, Zn at 2.08, In at 2.19 Å"}, {"atom": "O89", "spin": 0.19, "from_the_added_atom_angstrom": 1.9, "bonds": "Ga at 1.89, Ni at 1.89, In at 2.17 Å"}], "other_minima": [{"uncorrected_energy_over_this_in_hse06_ev": 0.31, "unpaired_electrons": 3, "carriers": "some trapped elsewhere in the film"}, {"uncorrected_energy_over_this_in_hse06_ev": 0.48, "unpaired_electrons": 1}, {"uncorrected_energy_over_this_in_hse06_ev": 1.53, "unpaired_electrons": 3, "carriers": "some away from the defect"}], "unpaired_electrons_tried_in_either_method": [1, 3], "starts": {"HSE06": 4, "r²SCAN": 18}, "largest_force_ev_per_angstrom": 0.021, "relaxed_positions_of_atoms_that_moved_over_0.15_angstrom": {"Ga10": [5.49, 4.99, 7.55], "O35": [5.83, 9.1, 1.41], "O51": [10.11, 6.84, 9.77], "O52": [7.81, 4.37, 10.21], "O72": [5.59, 6.67, 6.81], "O77": [4.08, 3.77, 7.22], "O82": [7.1, 4.16, 7.51], "O83": [7.54, 6.85, 0.44], "O85": [4.52, 5.09, 4.83], "Zn103": [8.33, 6.02, 9.49], "Ni105": [7.17, 2.51, 8.11]}}, {"charge": "0", "unpaired_electrons": 2, "carriers": "on or beside the defect", "lowest_of_the_charges_tried_at_fermi_levels": "above 1.29 eV", "formation_energy_in_r2scan_ev": 1.51, "bonds_of_the_added_Ni": "O at 1.89, O at 1.94, O at 1.99 Å", "atoms_with_most_spin": [{"atom": "Ni105", "spin": 1.78}], "unpaired_electrons_tried_in_either_method": [0, 2], "starts": {"HSE06": 1, "r²SCAN": 11}, "largest_force_ev_per_angstrom": 0.036}, {"charge": "−1", "unpaired_electrons": 1, "carriers": "some spread over the cell", "bonds_of_the_added_Ni": "O at 1.91, O at 1.95, O at 2.01, O at 2.26 Å", "atoms_with_most_spin": [{"atom": "Ni105", "spin": 1.76}], "other_minima": [{"uncorrected_energy_over_this_in_hse06_ev": 0.0, "unpaired_electrons": 3}], "unpaired_electrons_tried_in_either_method": [1, 3], "starts": {"HSE06": 4, "r²SCAN": 13}, "largest_force_ev_per_angstrom": 0.023}]}